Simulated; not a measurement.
{"material": "In₀.₅Al₀.₅Sb/MgSe₀.₂₅Te₀.₇₅ on In₀.₅Al₀.₅Sb(110)", "family": "junctions between semiconductors of different families", "design": {"substrate": "In0.5Al0.5Sb", "face": "110", "first": "In0.5Al0.5Sb", "second": "MgSe0.25Te0.75"}, "junction": "In₀.₅Al₀.₅Sb/MgSe₀.₂₅Te₀.₇₅ on In₀.₅Al₀.₅Sb(110)", "substrate": "In0.5Al0.5Sb", "face": "110", "method": "VASP. Each layer is strained to the substrate's lattice and relaxed in r²SCAN+rVV10. Its band edges are HSE06's, plus the shift that spin–orbit coupling gives the valence edge in r²SCAN. A superlattice of the two, relaxed in r²SCAN, lines them up. An alloy's conduction edge is the centre of its lowest unfolded valley. Its valence edge comes from the centre of its cell's three top levels, split again by the standard three-band formula, with its parents' calculated splitting under this strain and the cell's own strength of spin–orbit coupling.", "check_against_measurements": {"summary": "Against 14 measured junctions between families, the barrier for holes missed by 0.38 eV on average and by up to 0.75. Ten have germanium or its tin alloy as one side, six of them from one laboratory, and all ten steps came out too large in size. Only two join a III–V to a II–VI, and both came out about 0.2 eV too small. The other two, with silicon and copper chloride, came out 0.6 eV too small, and silicon-rich layers were left out of these rules after that was seen. Ten were measured on (001), where the offset depends on the interface's make-up, and all were calculated on (110). Barriers for electrons missed by 0.34 on average, their changes were no better than predicting none, and the gaps weren't scored.", "properties": {"barrier for holes": {"bar": "missed, with values 0.38 eV off on average against a bar of 0.34, though its error in a change is 0.17 where predicting no change has 0.49", "least_change_taken_as_resolved": "0.65 eV"}}, "failed": {"barrier for electrons": "an error in a change of 0.34 eV, against a bar of 0.17 and 0.33 for predicting no change"}}, "limits": "The atoms are at rest and the interfaces abrupt. Each layer is taken as coherent and uniform, whether or not it could be grown so. This method's gaps are mostly too small, by up to about 0.3 eV in cubic III–V compounds, 0.5 in cubic II–VI ones and 0.9 in ZnO, so it can close a narrow gap that is really open. Real interfaces between families mix and dope each other, which is left out. Against the centre of the top levels in cells of 256 atoms, in r²SCAN without spin–orbit coupling, an alloy's valence edge was mostly within 0.04 eV, but up to 0.12 too low in alloys of very unlike anions, whose highest, partly localised level lay up to 0.18 above it. The small cell also mixes the valleys, so the conduction edge can lie 0.3 eV above the cell's lowest level, and is then uncertain by about 0.1.", "definition": "A barrier is the step in energy that a carrier meets in passing from the first layer into the second, as the mean of the superlattice's two interfaces. For electrons it is the second layer's conduction edge less the first's, and for holes the first layer's valence edge less the second's.", "barriers_eV": {"HSE06": {"electrons": 0.304, "holes": 1.508}, "HSE06 with spin–orbit coupling": {"electrons": 0.304, "holes": 1.509}}, "alignment_as_calculated": "of type I, with both carriers in the first layer, though its smaller barrier is near enough to zero for the method's error to change the type", "first_layer": {"material": "In0.5Al0.5Sb", "cell": "one special quasirandom structure of 32 atoms", "unstrained_a_by_Vegards_law_A": 6.346, "mean_strain_in_plane_percent": 0.0, "strain_along_growth_axis_percent": -0.17, "mean_tensile_stress_in_plane_GPa": 0.1, "mean_bond_lengths_A": {"Al–Sb": 2.681, "In–Sb": 2.815}, "band_gap_eV": {"HSE06": 1.214, "HSE06 with spin–orbit coupling": 0.999}, "HSE06_valleys_above_conduction_edge_eV": {"Γ": [0.0], "L": [0.2, 0.2, 0.21, 0.21], "Δ": [0.5, 0.5, 0.43], "X": [0.6, 0.6, 0.49]}, "splitting_of_top_two_valence_bands_from_its_parents_under_this_strain_eV": 0.0, "small_cells_own_highest_level_above_the_valence_edge_eV": 0.024, "structure_before_relaxing": {"cell_A": [[8.975, 0.0, 0.0], [0.0, 12.692, 0.0], [0.0, 0.0, 8.975]], "symbols": ["In", "Sb", "In", "Sb", "Al", "Sb", "In", "Sb", "In", "Sb", "In", "Sb", "In", "Sb", "Al", "Sb", "Al", "Sb", "In", "Sb", "Al", "Sb", "Al", "Sb", "In", "Sb", "Al", "Sb", "Al", "Sb", "Al", "Sb"], "positions_A": [[0.0, 0.0, 1.122], [0.0, 1.586, 3.365], [2.244, 3.173, 3.365], [2.244, 4.76, 1.122], [0.0, 0.0, 5.609], [0.0, 1.586, 7.853], [2.244, 3.173, 7.853], [2.244, 4.76, 5.609], [0.0, 6.346, 1.122], [0.0, 7.932, 3.365], [2.244, 9.519, 3.365], [2.244, 11.106, 1.122], [0.0, 6.346, 5.609], [0.0, 7.932, 7.853], [2.244, 9.519, 7.853], [2.244, 11.106, 5.609], [4.487, 0.0, 1.122], [4.487, 1.586, 3.365], [6.731, 3.173, 3.365], [6.731, 4.76, 1.122], [4.487, 0.0, 5.609], [4.487, 1.586, 7.853], [6.731, 3.173, 7.853], [6.731, 4.76, 5.609], [4.487, 6.346, 1.122], [4.487, 7.932, 3.365], [6.731, 9.519, 3.365], [6.731, 11.106, 1.122], [4.487, 6.346, 5.609], [4.487, 7.932, 7.853], [6.731, 9.519, 7.853], [6.731, 11.106, 5.609]]}, "structure_after_relaxing": {"cell_A": [[8.975, 0.0, 0.0], [0.0, 12.692, 0.0], [0.0, 0.0, 8.959]], "symbols": ["In", "Sb", "In", "Sb", "Al", "Sb", "In", "Sb", "In", "Sb", "In", "Sb", "In", "Sb", "Al", "Sb", "Al", "Sb", "In", "Sb", "Al", "Sb", "Al", "Sb", "In", "Sb", "Al", "Sb", "Al", "Sb", "Al", "Sb"], "positions_A": [[-0.031, -0.044, 1.089], [0.001, 1.49, 3.453], [2.278, 3.128, 3.394], [2.242, 4.76, 1.121], [-0.029, -0.042, 5.629], [-0.092, 1.587, 7.742], [2.275, 3.126, 7.808], [2.337, 4.86, 5.601], [-0.034, 6.389, 1.086], [-0.094, 8.031, 3.358], [2.274, 9.561, 3.39], [2.336, 11.106, 1.028], [-0.031, 6.389, 5.631], [0.001, 8.13, 7.838], [2.273, 9.566, 7.81], [2.243, 11.202, 5.695], [4.517, -0.048, 1.091], [4.489, 1.391, 3.359], [6.699, 3.128, 3.391], [6.729, 4.66, 1.027], [4.514, -0.046, 5.626], [4.582, 1.489, 7.837], [6.7, 3.126, 7.809], [6.635, 4.76, 5.696], [4.519, 6.391, 1.088], [4.584, 7.934, 3.452], [6.702, 9.559, 3.389], [6.635, 11.011, 1.12], [4.518, 6.391, 5.63], [4.49, 8.032, 7.744], [6.704, 9.563, 7.812], [6.729, 11.106, 5.601]]}}, "second_layer": {"material": "MgSe0.25Te0.75", "cell": "one special quasirandom structure of 32 atoms", "unstrained_a_by_Vegards_law_A": 6.323, "mean_strain_in_plane_percent": 0.36, "strain_along_growth_axis_percent": -0.48, "mean_tensile_stress_in_plane_GPa": 0.3, "mean_bond_lengths_A": {"Mg–Se": 2.612, "Mg–Te": 2.787}, "band_gap_eV": {"HSE06": 3.026, "HSE06 with spin–orbit coupling": 2.811}, "HSE06_valleys_above_conduction_edge_eV": {"Γ": [0.0], "X": [0.47, 0.47, 0.46], "Δ": [0.63, 0.63, 0.61], "L": [1.04, 1.03, 1.08, 1.09]}, "splitting_of_top_two_valence_bands_from_its_parents_under_this_strain_eV": 0.025, "small_cells_own_highest_level_above_the_valence_edge_eV": 0.038, "structure_before_relaxing": {"cell_A": [[8.975, 0.0, 0.0], [0.0, 12.692, 0.0], [0.0, 0.0, 8.923]], "symbols": ["Mg", "Se", "Mg", "Se", "Mg", "Te", "Mg", "Te", "Mg", "Te", "Mg", "Se", "Mg", "Te", "Mg", "Se", "Mg", "Te", "Mg", "Te", "Mg", "Te", "Mg", "Te", "Mg", "Te", "Mg", "Te", "Mg", "Te", "Mg", "Te"], "positions_A": [[0.0, 0.0, 1.115], [0.0, 1.586, 3.346], [2.244, 3.173, 3.346], [2.244, 4.76, 1.115], [0.0, 0.0, 5.577], [0.0, 1.586, 7.807], [2.244, 3.173, 7.807], [2.244, 4.76, 5.577], [0.0, 6.346, 1.115], [0.0, 7.932, 3.346], [2.244, 9.519, 3.346], [2.244, 11.106, 1.115], [0.0, 6.346, 5.577], [0.0, 7.932, 7.807], [2.244, 9.519, 7.807], [2.244, 11.106, 5.577], [4.487, 0.0, 1.115], [4.487, 1.586, 3.346], [6.731, 3.173, 3.346], [6.731, 4.76, 1.115], [4.487, 0.0, 5.577], [4.487, 1.586, 7.807], [6.731, 3.173, 7.807], [6.731, 4.76, 5.577], [4.487, 6.346, 1.115], [4.487, 7.932, 3.346], [6.731, 9.519, 3.346], [6.731, 11.106, 1.115], [4.487, 6.346, 5.577], [4.487, 7.932, 7.807], [6.731, 9.519, 7.807], [6.731, 11.106, 5.577]]}, "structure_after_relaxing": {"cell_A": [[8.975, 0.0, 0.0], [0.0, 12.692, 0.0], [0.0, 0.0, 8.899]], "symbols": ["Mg", "Se", "Mg", "Se", "Mg", "Te", "Mg", "Te", "Mg", "Te", "Mg", "Se", "Mg", "Te", "Mg", "Se", "Mg", "Te", "Mg", "Te", "Mg", "Te", "Mg", "Te", "Mg", "Te", "Mg", "Te", "Mg", "Te", "Mg", "Te"], "positions_A": [[0.135, 0.003, 1.233], [0.077, 1.558, 3.32], [2.152, 3.144, 3.211], [2.227, 4.726, 1.135], [0.14, 0.021, 5.439], [0.051, 1.53, 7.801], [2.221, 3.247, 7.908], [2.233, 4.7, 5.535], [0.132, 6.267, 1.093], [0.054, 7.968, 3.298], [2.224, 9.712, 3.355], [2.213, 11.13, 1.147], [0.025, 6.36, 5.549], [0.076, 7.976, 7.799], [2.219, 9.759, 7.797], [2.22, 11.142, 5.548], [4.353, -0.105, 1.123], [4.456, 1.577, 3.316], [6.872, 3.02, 3.329], [6.745, 4.751, 1.143], [4.359, -0.078, 5.54], [4.42, 1.548, 7.799], [6.731, 3.099, 7.812], [6.744, 4.722, 5.548], [4.349, 6.252, 1.125], [4.402, 7.968, 3.318], [6.712, 9.49, 3.315], [6.759, 11.172, 1.126], [4.462, 6.351, 5.568], [4.419, 7.993, 7.822], [6.754, 9.524, 7.798], [6.761, 11.161, 5.538]]}}, "superlattice_before_relaxing": {"cell_A": [[8.975, 0.0, 0.0], [0.0, 12.692, 0.0], [0.0, 0.0, 35.716]], "symbols": ["In", "Sb", "In", "Sb", "Al", "Sb", "In", "Sb", "In", "Sb", "In", "Sb", "In", "Sb", "Al", "Sb", "Al", "Sb", "In", "Sb", "Al", "Sb", "Al", "Sb", "In", "Sb", "Al", "Sb", "Al", "Sb", "Al", "Sb", "In", "Sb", "In", "Sb", "Al", "Sb", "In", "Sb", "In", "Sb", "In", "Sb", "In", "Sb", "Al", "Sb", "Al", "Sb", "In", "Sb", "Al", "Sb", "Al", "Sb", "In", "Sb", "Al", "Sb", "Al", "Sb", "Al", "Sb", "Mg", "Se", "Mg", "Se", "Mg", "Te", "Mg", "Te", "Mg", "Te", "Mg", "Se", "Mg", "Te", "Mg", "Se", "Mg", "Te", "Mg", "Te", "Mg", "Te", "Mg", "Te", "Mg", "Te", "Mg", "Te", "Mg", "Te", "Mg", "Te", "Mg", "Se", "Mg", "Se", "Mg", "Te", "Mg", "Te", "Mg", "Te", "Mg", "Se", "Mg", "Te", "Mg", "Se", "Mg", "Te", "Mg", "Te", "Mg", "Te", "Mg", "Te", "Mg", "Te", "Mg", "Te", "Mg", "Te", "Mg", "Te"], "positions_A": [[8.944, 12.648, 1.089], [0.001, 1.49, 3.453], [2.278, 3.128, 3.394], [2.242, 4.76, 1.121], [8.946, 12.65, 5.629], [8.883, 1.587, 7.742], [2.275, 3.126, 7.808], [2.337, 4.86, 5.601], [8.94, 6.389, 1.086], [8.881, 8.031, 3.358], [2.274, 9.561, 3.39], [2.336, 11.106, 1.028], [8.943, 6.389, 5.631], [0.001, 8.13, 7.838], [2.273, 9.566, 7.81], [2.243, 11.202, 5.695], [4.517, 12.644, 1.091], [4.489, 1.391, 3.359], [6.699, 3.128, 3.391], [6.729, 4.66, 1.027], [4.514, 12.646, 5.626], [4.582, 1.489, 7.837], [6.7, 3.126, 7.809], [6.635, 4.76, 5.696], [4.519, 6.391, 1.088], [4.584, 7.934, 3.452], [6.702, 9.559, 3.389], [6.635, 11.011, 1.12], [4.518, 6.391, 5.63], [4.49, 8.032, 7.744], [6.704, 9.563, 7.812], [6.729, 11.106, 5.601], [8.944, 12.648, 10.048], [0.001, 1.49, 12.412], [2.278, 3.128, 12.353], [2.242, 4.76, 10.08], [8.946, 12.65, 14.588], [8.883, 1.587, 16.701], [2.275, 3.126, 16.767], [2.337, 4.86, 14.56], [8.94, 6.389, 10.045], [8.881, 8.031, 12.317], [2.274, 9.561, 12.349], [2.336, 11.106, 9.986], [8.943, 6.389, 14.59], [0.001, 8.13, 16.797], [2.273, 9.566, 16.769], [2.243, 11.202, 14.654], [4.517, 12.644, 10.05], [4.489, 1.391, 12.318], [6.699, 3.128, 12.35], [6.729, 4.66, 9.986], [4.514, 12.646, 14.585], [4.582, 1.489, 16.796], [6.7, 3.126, 16.768], [6.635, 4.76, 14.655], [4.519, 6.391, 10.047], [4.584, 7.934, 12.41], [6.702, 9.559, 12.348], [6.635, 11.011, 10.079], [4.518, 6.391, 14.589], [4.49, 8.032, 16.703], [6.704, 9.563, 16.771], [6.729, 11.106, 14.56], [0.135, 0.003, 19.151], [0.077, 1.558, 21.237], [2.152, 3.144, 21.129], [2.227, 4.726, 19.053], [0.14, 0.021, 23.357], [0.051, 1.53, 25.719], [2.221, 3.247, 25.826], [2.233, 4.7, 23.453], [0.132, 6.267, 19.011], [0.054, 7.968, 21.215], [2.224, 9.712, 21.273], [2.213, 11.13, 19.065], [0.025, 6.36, 23.467], [0.076, 7.976, 25.717], [2.219, 9.759, 25.715], [2.22, 11.142, 23.465], [4.353, 12.587, 19.041], [4.456, 1.577, 21.234], [6.872, 3.02, 21.247], [6.745, 4.751, 19.061], [4.359, 12.614, 23.458], [4.42, 1.548, 25.717], [6.731, 3.099, 25.73], [6.744, 4.722, 23.466], [4.349, 6.252, 19.043], [4.402, 7.968, 21.236], [6.712, 9.49, 21.233], [6.759, 11.172, 19.044], [4.462, 6.351, 23.486], [4.419, 7.993, 25.74], [6.754, 9.524, 25.715], [6.761, 11.161, 23.456], [0.135, 0.003, 28.05], [0.077, 1.558, 30.137], [2.152, 3.144, 30.028], [2.227, 4.726, 27.952], [0.14, 0.021, 32.256], [0.051, 1.53, 34.618], [2.221, 3.247, 34.725], [2.233, 4.7, 32.352], [0.132, 6.267, 27.91], [0.054, 7.968, 30.115], [2.224, 9.712, 30.172], [2.213, 11.13, 27.964], [0.025, 6.36, 32.366], [0.076, 7.976, 34.616], [2.219, 9.759, 34.614], [2.22, 11.142, 32.365], [4.353, 12.587, 27.94], [4.456, 1.577, 30.133], [6.872, 3.02, 30.146], [6.745, 4.751, 27.96], [4.359, 12.614, 32.357], [4.42, 1.548, 34.616], [6.731, 3.099, 34.629], [6.744, 4.722, 32.365], [4.349, 6.252, 27.942], [4.402, 7.968, 30.135], [6.712, 9.49, 30.132], [6.759, 11.172, 27.943], [4.462, 6.351, 32.385], [4.419, 7.993, 34.639], [6.754, 9.524, 34.615], [6.761, 11.161, 32.355]]}, "superlattice_after_relaxing": {"cell_A": [[8.975, 0.0, 0.0], [0.0, 12.692, 0.0], [0.0, 0.0, 35.716]], "symbols": ["In", "Sb", "In", "Sb", "Al", "Sb", "In", "Sb", "In", "Sb", "In", "Sb", "In", "Sb", "Al", "Sb", "Al", "Sb", "In", "Sb", "Al", "Sb", "Al", "Sb", "In", "Sb", "Al", "Sb", "Al", "Sb", "Al", "Sb", "In", "Sb", "In", "Sb", "Al", "Sb", "In", "Sb", "In", "Sb", "In", "Sb", "In", "Sb", "Al", "Sb", "Al", "Sb", "In", "Sb", "Al", "Sb", "Al", "Sb", "In", "Sb", "Al", "Sb", "Al", "Sb", "Al", "Sb", "Mg", "Se", "Mg", "Se", "Mg", "Te", "Mg", "Te", "Mg", "Te", "Mg", "Se", "Mg", "Te", "Mg", "Se", "Mg", "Te", "Mg", "Te", "Mg", "Te", "Mg", "Te", "Mg", "Te", "Mg", "Te", "Mg", "Te", "Mg", "Te", "Mg", "Se", "Mg", "Se", "Mg", "Te", "Mg", "Te", "Mg", "Te", "Mg", "Se", "Mg", "Te", "Mg", "Se", "Mg", "Te", "Mg", "Te", "Mg", "Te", "Mg", "Te", "Mg", "Te", "Mg", "Te", "Mg", "Te", "Mg", "Te"], "positions_A": [[8.97, 12.626, 1.286], [-0.002, 1.646, 3.517], [2.279, 3.283, 3.42], [2.243, 4.78, 1.055], [8.946, 12.782, 5.684], [8.883, 1.709, 7.806], [2.273, 3.253, 7.868], [2.335, 4.987, 5.654], [8.959, 6.396, 1.244], [8.879, 8.174, 3.401], [2.275, 9.695, 3.435], [2.349, 11.136, 1.021], [8.941, 6.515, 5.671], [0.002, 8.25, 7.887], [2.269, 9.695, 7.883], [2.24, 11.324, 5.755], [4.482, 12.681, 1.258], [4.482, 1.537, 3.434], [6.689, 3.285, 3.447], [6.728, 4.738, 1.047], [4.511, 12.77, 5.682], [4.58, 1.616, 7.884], [6.702, 3.249, 7.88], [6.631, 4.888, 5.771], [4.499, 6.397, 1.26], [4.582, 8.069, 3.521], [6.696, 9.707, 3.461], [6.614, 11.096, 1.193], [4.513, 6.519, 5.697], [4.487, 8.16, 7.812], [6.707, 9.685, 7.884], [6.73, 11.231, 5.681], [8.948, 12.774, 10.119], [-0.002, 1.602, 12.496], [2.279, 3.239, 12.44], [2.242, 4.872, 10.156], [8.951, 12.772, 14.683], [8.893, 1.641, 16.844], [2.256, 3.198, 16.725], [2.335, 5.031, 14.618], [8.943, 6.508, 10.096], [8.877, 8.166, 12.36], [2.278, 9.681, 12.454], [2.336, 11.224, 10.074], [8.941, 6.556, 14.647], [0.026, 8.141, 16.955], [2.245, 9.644, 16.884], [2.247, 11.314, 14.781], [4.512, 12.767, 10.086], [4.492, 1.504, 12.348], [6.698, 3.253, 12.436], [6.729, 4.778, 10.062], [4.514, 12.771, 14.611], [4.575, 1.609, 16.786], [6.72, 3.183, 16.763], [6.638, 4.91, 14.728], [4.515, 6.508, 10.113], [4.593, 8.059, 12.473], [6.702, 9.696, 12.402], [6.635, 11.144, 10.138], [4.518, 6.566, 14.683], [4.461, 8.086, 16.877], [6.73, 9.546, 16.756], [6.732, 11.209, 14.63], [0.123, -0.055, 19.054], [0.073, 1.426, 21.2], [2.131, 3.039, 21.089], [2.225, 4.665, 19.055], [0.141, -0.088, 23.32], [0.057, 1.436, 25.658], [2.239, 3.143, 25.757], [2.232, 4.601, 23.399], [0.133, 6.217, 18.977], [0.063, 7.863, 21.229], [2.243, 9.591, 21.224], [2.221, 11.023, 18.998], [0.013, 6.246, 23.46], [0.063, 7.872, 25.693], [2.229, 9.628, 25.631], [2.22, 11.033, 23.403], [4.358, 12.529, 18.923], [4.427, 1.445, 21.181], [6.857, 2.85, 21.18], [6.742, 4.638, 19.006], [4.353, 12.506, 23.422], [4.43, 1.438, 25.676], [6.734, 2.994, 25.636], [6.744, 4.598, 23.364], [4.346, 6.197, 18.966], [4.423, 7.864, 21.205], [6.731, 9.372, 21.185], [6.746, 11.06, 18.966], [4.474, 6.23, 23.431], [4.423, 7.869, 25.679], [6.739, 9.417, 25.644], [6.757, 11.062, 23.388], [0.125, -0.12, 27.965], [0.07, 1.441, 30.042], [2.133, 3.037, 29.936], [2.229, 4.625, 27.876], [0.128, -0.089, 32.159], [0.017, 1.435, 34.508], [2.245, 3.08, 34.581], [2.229, 4.58, 32.245], [0.126, 6.156, 27.881], [0.07, 7.851, 30.086], [2.245, 9.596, 30.036], [2.22, 11.027, 27.856], [0.007, 6.228, 32.335], [0.018, 7.942, 34.519], [2.248, 9.614, 34.376], [2.219, 11.055, 32.191], [4.366, 12.479, 27.903], [4.434, 1.459, 30.114], [6.858, 2.873, 30.046], [6.745, 4.628, 27.877], [4.365, 12.491, 32.345], [4.484, 1.396, 34.675], [6.739, 3.05, 34.555], [6.746, 4.583, 32.248], [4.361, 6.135, 27.883], [4.42, 7.852, 30.073], [6.733, 9.372, 30.08], [6.756, 11.049, 27.883], [4.481, 6.193, 32.298], [4.463, 7.904, 34.496], [6.718, 9.527, 34.597], [6.76, 11.068, 32.278]]}, "run_times": ["r²SCAN+rVV10 relaxation of a strained layer in VASP, 2 runs (32 atoms): 1,036 to 3,409 s each on 16 vCPUs (AMD EPYC).", "r²SCAN and HSE06 levels of a strained layer in VASP, 2 runs (32 atoms): 1,253 to 1,468 s each on 16 vCPUs (AMD EPYC).", "r²SCAN levels of a strained layer, without and with spin–orbit coupling, in VASP, 2 runs (32 atoms): 606 to 720 s each on 16 vCPUs (AMD EPYC).", "r²SCAN relaxation of the superlattice in VASP (128 atoms): 2,175 s on 60 vCPUs (Intel Xeon)."]}